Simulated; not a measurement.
{"formula": "GaAl3N4", "space_group": "Pmn2_1", "property": "point defect", "of": {"defect": "N on Ga's site"}, "method": {"name": "DD-RSH-CAM supercell at one k-point, with the atoms held where r²SCAN left them after a search in PBEsol, and corrected for its size", "program": "VASP 6.6.1, with our DFT code for the band gap and the permittivities, and pydefect 0.10.1 for the correction", "known_error": "This sort of defect wasn't checked systematically, but donors' levels deeper than 0.1 eV were 0.4 eV from measured ones on average, and anion vacancies' 0.2 eV."}, "notes": ["Charges from +2 to −4 were calculated, in a supercell of 64 atoms whose images lie 9.7 Å apart. There, at one mean-value k-point, away from Γ, VASP relaxed 22 defect structures with PBEsol, and then, with r²SCAN, the best at each charge that the defect held. A relaxation stops, often at its first step in the second functional, once it is predicted to gain under 4 meV more in the first or 8 meV in the second, and that gain is counted. One that runs out of steps may have up to 50 meV left. The size correction (after Kumagai and Oba) uses a static permittivity of 8.1 to 9.4 by axis.", "Only the nearest neighbours are listed, so longer bonds may be left out.", "The remaining notes are on the crystal's structure and ground state.", "The gap in r²SCAN is typically 20 to 30% too narrow, by our tests."], "caution": "Some of these results are doubtful; see the notes after them.", "values": {"host_band_gap_eV": 5.74, "stable_charges": null, "transition_levels": [{"charges": "+2/+1", "above_valence_band_eV": 1.61, "below_conduction_band_eV": 4.13}, {"charges": "+1/0", "above_valence_band_eV": 2.76, "below_conduction_band_eV": 2.97}, {"charges": "0/-1", "above_valence_band_eV": 2.96, "below_conduction_band_eV": 2.77}, {"charges": "-1/-3", "above_valence_band_eV": null, "below_conduction_band_eV": null}, {"charges": "-3/-4", "above_valence_band_eV": 5.73, "below_conduction_band_eV": 0.0}]}, "structure": {"cell": {"a": 6.248, "b": 5.41, "c": 5.039}, "sites": [["Ga", "2a", 0, 0.1661, 0], ["Al", "2a", 0, 0.8314, 0.4996], ["Al", "4b", 0.2499, 0.3339, 0.4995], ["N", "2a", 0, 0.1651, 0.3899], ["N", "2a", 0, 0.8248, 0.876], ["N", "4b", 0.2444, 0.6631, 0.3758]], "relaxed_in": "r²SCAN", "starting_structure": "a calculated one from the Alexandria database"}, "ground_state": {"method": "r²SCAN", "program": "our DFT code", "energy_above_hull_meV_per_atom": 2, "magnetic_order": "none"}, "notes_on_the_results": {"notes": ["VASP then ran DD-RSH-CAM on seven of the defect's structures and on the perfect cell, with the atoms held. Those are the states that were stable in r²SCAN or might become so, and the hybrid hasn't tested any other charge. The valence-band top is the perfect cell's highest level, moved by r²SCAN's step from its k-point to the true top, and the gap of 5.7 eV is DD-RSH-CAM's by our DFT code. DD-RSH-CAM's share of exact exchange falls from 100% at short range to 22% at long range, which is the inverse of the crystal's electronic permittivity, and is half way between at 0.3 Å.", "The study in r²SCAN has these doubts. The closed shell at a charge of −2 came out unstable beside a stable open one, from whose structure it wasn't started. So a lower form or spin of it may have been missed, and its energy and levels aren't settled. The hybrid ran only on its structures, so a level beside a charge of −2 isn't settled here either.", "As the Fermi level rises through the gap, the defect's charge seems to go from +2 to +1, then 0, then −1, then −3, then −4. (+2/+1) lies 1.61 eV above the valence-band top and 4.13 eV below the conduction-band bottom. (+1/0) lies 2.76 eV above the valence-band top and 2.97 eV below the conduction-band bottom. (0/−1) lies 2.96 eV above the valence-band top and 2.77 eV below the conduction-band bottom. (−1/−3) isn't settled, and came out 4.22 eV above the valence-band top and 1.52 eV below the conduction-band bottom. It takes more than one electron at once (negative U), and there the charge −2 lies 0.28 eV higher. (−3/−4) lies 5.73 eV above the valence-band top and 0.00 eV below the conduction-band bottom.", "Counting from the valence-band top, the study from r²SCAN's energies, in HSE06's gap of 5.0 eV, has (+2/+1) at 1.02 eV; (+1/0) at 2.30 eV; (0/−1) at 2.45 eV; (−1/−3) at 3.70 eV. That puts (+2/+1) 3.94 eV, (+1/0) 2.67 eV, (0/−1) 2.51 eV and (−1/−3) 1.27 eV below HSE06's conduction-band bottom. Not all of that study's levels are settled.", "At a charge of +2, it has 4 N at 1.57 Å, where Ga had 4 N at 1.95 Å. At a charge of +1, with one unpaired electron and 83% of the atoms' spin on two N, it has 3 N at 1.50 Å, where Ga had 4 N at 1.95 Å (of which 1 N is now 2.45 Å away), and lies 0.3 Å off the site. At a charge of 0, it has 3 N at 1.58 Å, where Ga had 4 N at 1.95 Å (of which 1 N is now 2.73 Å away). At a charge of −1, with one unpaired electron and 75% of the atoms' spin on one N, it has 2 N at 1.49 Å, where Ga had 4 N at 1.95 Å (of which 2 N are now 2.60 to 3.07 Å away), and lies 1.0 Å off the site. At a charge of −3, with one unpaired electron and 69% of the atoms' spin on one N, it has 1 N at 1.43 Å, where Ga had 4 N at 1.95 Å (of which 3 N are now 2.59 to 3.27 Å away), and lies 1.4 Å off the site.", "At a charge of −3, DD-RSH-CAM leaves a force of 0.9 eV/Å, net of any in the perfect cell, on an atom, so that state might gain up to some tenths of an eV by relaxing.", "That near the conduction-band bottom, and at so high a charge, (−3/−4) may not lie in the gap at all, given the error of the correction for the cell's size.", "The charge 0 is stable by only 0.10 eV, which is within this method's error, so it may not be stable at all."]}, "run_times": {"this_property": ["Our DFT code, r²SCAN DFPT permittivity and Born charges with their ground state (16 atoms, 54 k-points, further k-points of its own for the field's response): 11 s on 16 vCPUs (AMD EPYC).", "Our DFT code, RPA@r²SCAN dielectric matrix at one q-point with its ground state (16 atoms, 4 k-points, 711 empty bands, 150 eV screening cutoff): 18 s on 16 vCPUs (AMD EPYC).", "Our DFT code, DD-RSH-CAM single point (16 atoms, 36 k-points): 33 s on 16 vCPUs (AMD EPYC).", "Our DFT code, r²SCAN single point (16 atoms, 54 k-points): 5 s on 4 vCPUs (AMD EPYC).", "Our DFT code, HSE06 single point (16 atoms, 36 k-points): 19 s on 16 vCPUs (AMD EPYC).", "Our DFT code, r²SCAN single point with band energies (16 atoms, 108 k-points, bands at 4 k-points): 7 s on 4 vCPUs (AMD EPYC).", "Our DFT code, r²SCAN DFPT Γ-point phonons, permittivity and Born charges with their ground state (16 atoms, 54 k-points, further k-points of its own for the field's response): 25 s on 16 vCPUs (AMD EPYC).", "pydefect, finite-size charge corrections, 30 runs: 2 to 3 s each on 4 vCPUs (AMD EPYC), summing to 72 s.", "Its runs, timed or not, include those on the perfect crystal, and the semilocal search for the defect's structures."]}}